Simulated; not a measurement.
{"formula": "NaBiF6", "space_group": "R-3", "property": "effective masses", "method": {"name": "r²SCAN without spin–orbit coupling or phonons, as the bare bands' conductivity masses, averaged over each edge's carriers at 300 K", "program": "The DFT code and BoltzTraP2 26.3.1", "known_error": "We have no test on bands as narrow as its holes', whose masses depend strongly on the functional, and whose real carriers often hop as small polarons, while in our tests the electrons' masses of 12 semiconductors were 8% off HSE06's."}, "notes": ["A carrier's mass is the harmonic mean over directions.", "The distance to the next band is the least at one k-point, among the states within 0.1 eV of the edge.", "Values are capped at 50 mₑ. A heavier mass is only rough, and the interpolation's noise can make it far too light.", "Coordinates of k are in the reciprocal axes of the conventional cell.", "The remaining notes are on the crystal's structure and ground state.", "The gap of a halide in r²SCAN is typically 25 to 35% too narrow, by our tests."], "caution": "Some of these results are doubtful; see the notes after them.", "structure": {"cell": {"a": 5.311, "c": 15.367}, "sites": [["Na", "3a", 0, 0, 0], ["Bi", "3b", 0, 0, 0.5], ["F", "18f", 0.0118, 0.3121, 0.5761]], "relaxed_in": "r²SCAN", "starting_structure": "a calculated one from the Materials Project"}, "values": {"electron_mass_mₑ": 1.4, "electron_masses_by_direction_mₑ": {"in the ab plane": 1.4, "along c": 1.3}, "electron_density_of_states_mass_mₑ": 1.3, "effective_density_of_conduction_states_at_300_K_per_cm3": 3.8e+19, "conduction_bottom_at": "Γ", "distance_to_the_next_conduction_band_eV": "over 5", "hole_mass_mₑ": 34, "hole_masses_by_direction_mₑ": {"in the ab plane": 28, "along c": "over 50"}, "hole_density_of_states_mass_mₑ": "over 50", "valence_top_at": "zone-boundary point k = (0, 0.5, 1)", "distance_to_the_next_valence_band_eV": 0.0}, "ground_state": {"method": "r²SCAN", "program": "dft", "energy_above_hull_meV_per_atom": 0, "magnetic_order": "none"}, "notes_on_the_results": {"notes": ["Electrons, whose edge lies at Γ: 1.42 mₑ in the ab plane and 1.34 along c, with a harmonic mean of 1.39. Their density-of-states mass, with all bands and valleys, is 1.32 mₑ. At the edge's own wavevector, the next band lies 7.05 eV higher. Among the states within 0.1 eV of the edge, that vertical distance falls to about 6.54 eV.", "Holes, whose edge lies at the zone-boundary point k = (0, 0.5, 1): 28.0 mₑ in the ab plane and 58 along c, with a harmonic mean of 33.9. Their density-of-states mass, with all bands and valleys, is 58 mₑ. At the edge's own wavevector, the next band lies 0.11 eV lower. Among the states within 0.1 eV of the edge, that vertical distance falls to zero.", "HSE06 puts the valence top at zone-boundary point k = (0, 0, 1.5), so the holes' masses may differ from these."]}, "run_times": {"this_property": ["r²SCAN single point with band energies, 3 runs (8 atoms, 81 k-points): from 5 s (bands at 1 k-point) to 8 s (bands at 78 k-points) on 4 vCPUs (AMD EPYC), summing to 20 s.", "r²SCAN single point with band energies, 3 runs (8 atoms, 81 k-points): from 6 s (bands at 305 k-points) to 6 s (bands at 320 k-points) on 16 vCPUs (AMD EPYC), summing to 18 s.", "BoltzTraP2, band interpolation and Boltzmann transport (8 atoms, 9 bands, 381 irreducible k-points): 11 s on 4 vCPUs (AMD EPYC).", "Together these used 6.9 vCPU-minutes."]}}